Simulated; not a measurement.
{"formula": "Zr4AlSnN2", "space_group": "P-6m2", "property": "orbital make-up of the electronic states", "method": {"name": "r²SCAN, with Löwdin's projections of the states", "program": "our DFT code", "known_error": "In our tests on 61 crystals, our DFT code and VASP agreed within 0.05 eV on a centre and 1 point on a share nine times in ten, but another choice of orbitals often changes a share by 10 to 60% of itself, and typically moves a centre by 0.1 eV, or by 0.3 for an early metal's d and 0.7 for a metal's p."}, "notes": ["Our DFT code projects the states on free atoms' orbitals, made orthogonal by Löwdin's method, and our own script averages over energy, so counts and shares are approximate.", "A shell's centre is the mean energy of the middle 80% of its filled states, over all its element's atoms, and its marks are the means around their 10% and 90% points. Its count includes its share of the bonds, so a formally empty shell has one too.", "What a shell has below the lowest energy that is counted, as in the 2s bands of N, O and F, is left out, so its count can be short.", "Energies are from the Fermi level, and states are counted down to −12 eV, or −17 for Sn 5s. A shell may have gaps between its marks, so its centre is a mean and needn't be a level. Weight in a distant band can pull a mark far out, and the centre too.", "Densities of states are of both spins, and are converged to about 5%, except beside narrow peaks and in dips. Those at the Fermi level are averaged over about 0.1 eV, so beside a steep edge they take in its tail.", "The rest of the states lies in shells that aren't named, such as most elements' outer s, or in no orbital, as between the atoms. Most metals' empty p shells aren't projected on, so their neighbours' counts and shares take in part of that weight.", "These states are calculated without spin–orbit coupling, which would split Sn 5p."], "values": {"filled_shells": {"Zr 4d": {"electrons_per_atom": 2.8, "centre_eV": -2.87, "lower_mark_eV": -6.0, "upper_mark_eV": -0.5}, "Al 3p": {"electrons_per_atom": 2.2, "centre_eV": -2.4, "lower_mark_eV": -5.9, "upper_mark_eV": -1.0}, "Sn 5s": {"electrons_per_atom": 1.4, "centre_eV": -7.98, "lower_mark_eV": -10.5, "upper_mark_eV": -4.0}, "Sn 5p": {"electrons_per_atom": 2.7, "centre_eV": -3.52, "lower_mark_eV": -7.7, "upper_mark_eV": -1.5}, "N 2p": {"electrons_per_atom": 4.0, "centre_eV": -5.39, "lower_mark_eV": -6.3, "upper_mark_eV": -4.3}}, "states_at_the_fermi_level_per_eV_per_atom": 0.38, "mean_states_per_eV_per_atom_in_ranges_from_the_fermi_level": {"−1.5 to 0 eV": 0.41, "−0.3 to 0 eV": 0.37, "0 to 0.3 eV": 0.42, "0 to 1.5 eV": 0.53}, "shares_at_the_fermi_level_percent": {"Zr 4d": 78, "Sn 5p": 6, "Al 3p": 6, "N 2p": 4, "Sn 5s": 1, "the rest": 5}, "states_at_the_fermi_level_per_eV_per_atom_of_its_element": {"Zr 4d": 0.59, "Al 3p": 0.17, "Sn 5s": 0.015, "Sn 5p": 0.18, "N 2p": 0.067}}, "structure": {"cell": {"a": 3.269, "c": 14.537}, "sites": [["Zr", "2g", 0, 0, 0.3345], ["Zr", "2h", "1/3", "2/3", 0.1592], ["Al", "1a", 0, 0, 0], ["Sn", "1d", "1/3", "2/3", 0.5], ["N", "2i", "2/3", "1/3", 0.2455]], "relaxed_in": "r²SCAN", "starting_structure": "a calculated one from the Open Quantum Materials Database"}, "ground_state": {"method": "r²SCAN", "program": "our DFT code", "energy_above_hull_meV_per_atom": 91, "magnetic_order": "none"}, "notes_on_the_results": {"notes": ["Within 1.5 eV of the Fermi level the density of states, per eV and atom and averaged over about 0.1 eV, is highest (0.85) at +1.45 eV. Within 1.5 eV of the Fermi level it is lowest (0.29) at −1.05 eV."]}, "run_times": {"this_property": ["Our DFT code, r²SCAN single point with density of states (8 atoms, 507 k-points, 2,645-point k-mesh for the density of states): 50 s on 4 vCPUs (AMD EPYC)."]}}